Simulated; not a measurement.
{"formula": "Sc2Cr2Ge2C", "space_group": "C2/m", "property": "Bader charges", "method": {"name": "r²SCAN, with Bader's analysis of the density", "program": "our DFT code", "known_error": "In our tests on over 100 crystals, our DFT code's and VASP's mean charges of an element differed by 0.01 e in the median, and by about 0.3 e at most, in perchlorates, where our DFT code's match a calculation with all the electrons."}, "notes": ["A Bader charge is not an oxidation state: in a salt it's usually smaller, and in an alloy it also counts how the atoms share the space.", "Our own script averages the atoms' charges, and gives any maximum of the density on a bond between two like atoms of a non-metal or metalloid to those atoms.", "Electrons between the atoms, as in an electride, count as an atom's unless the density has a maximum there.", "The remaining notes are on the crystal's structure and ground state.", "r²SCAN puts the magnetic metals Cr, Fe and Co too low in energy beside many of their compounds, so one that has been made can seem unstable, most of all where that element is among its competing phases.", "r²SCAN can give a metal moments that are too large, or that the real one lacks, and can choose the wrong order."], "caution": "The crystal's structure or ground state is in some doubt; see the notes after the results.", "values": {"mean_charges_e": {"Sc": 1.63, "Cr": 0.54, "Ge": -1.25, "C": -1.84}, "mean_basin_volumes_Å3": {"Sc": 11.1, "Cr": 12.1, "Ge": 22.8, "C": 15.0}}, "structure": {"cell": {"a": 10.395, "b": 3.685, "c": 6.729, "beta": 123.91}, "sites": [["Sc", "4i", 0.436, 0, 0.7206], ["Cr", "4i", 0.2038, 0, 0.0744], ["Ge", "4i", 0.1418, 0, 0.6568], ["C", "2a", 0, 0, 0]], "relaxed_in": "r²SCAN", "starting_structure": "a calculated one from the Alexandria database"}, "ground_state": {"method": "r²SCAN", "program": "our DFT code", "energy_above_hull_meV_per_atom": 46, "magnetic_order": "antiferromagnetic"}, "notes_on_the_results": {"notes": ["The remaining notes are on the crystal's structure and ground state.", "The crystal lies 46 meV per atom above another structure of this formula, one from Alexandria in space group I4/mmm."]}, "run_times": {"this_property": ["Our DFT code, r²SCAN single point with Bader charges (14 atoms, 576 k-points, spin-polarised): 73 s on 16 vCPUs (AMD EPYC)."]}}